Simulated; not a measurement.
{"material": "amorphous SiO₂/largely crystalline HfO₂ with an oxide layer of 75% Ge and 25% Ca", "family": "dipole layers between amorphous silica and largely crystalline hafnia", "design": {"dopant": "Ge", "codopant": "Ca", "share": 25}, "added_cations_1e14_per_cm2": {"Ca": 1.81, "Ge": 5.44}, "method": "Learned potentials made this structure. NEP89 quenched the two films, and PET-MAD relaxed them, and then, with every mass set to 25 u, melted the middle of the stack at 5000 K, held it at 3200 K for 4.5 ps, cooled it to 1400 K in 9 ps and then to 100 K, and relaxed it. r²SCAN at 500 eV (PAW, Γ point, dipole correction) then relaxed it for up to 12 steps, towards 0.12 eV/Å. Atoms tagged 0 stayed where the potentials put them, and those tagged 2 moved as one body. The undoped stacks' and crystalline oxides' values were calculated beforehand in the DFT code, with the same PAW files. A threshold shift is the vacuum step of a blank, which is the same stack with a layer of HfO₂, less this stack's.", "check_against_measurements": "This method missed its check: for six elements, differences between mean shifts were 0.32 V off, where 0.25 was allowed and predicting no change gives 0.44. That supports a large change's direction, and not its size. The other quantities are unchecked. No measured shift was compared for Ca. No measured shift was compared for Ge.", "limits": "There is no silicon channel, gate metal or fixed charge, and the layer was put at the interface by hand. The potentials have no explicit long-range electrostatics. PET-MAD's energies favour large dipoles more than r²SCAN's do, so it probably exaggerates differences between layers. The slab's free faces can set its gap. The melt's height is fixed by an assumed volume for each oxide, which the added thickness mostly repeats.", "note": "This is one small glass. Its step scatters from glass to glass by 0.6 to 1.2 V, depending on the layer, so only the mean of many is a prediction. A state's shares are as the DFT code divides it among the atoms, and another division would give other shares.", "zero_of_the_shifts": "The blank only adds HfO₂ to HfO₂, which should shift nothing, yet its vacuum step lies 0.26 ± 0.05 V from that of the stack with no layer, for an unknown cause. So the zero of these shifts is unsure by about that much, and those from the blank were mostly more negative than the measured ones. This layer's mean shift is negative from the blank and positive from the stack with no layer, so the calculation doesn't show which way it moves a threshold.", "threshold_shift_of_all_cells_V": {"mean": -0.26, "standard_error": 0.087, "cells": 128, "mean_from_the_stack_with_no_layer": 0.005}, "r2SCAN": {"vacuum_step_hafnia_less_silica_eV": -0.645, "slab_gap_eV": 3.685, "highest_filled_state_shares": {"O": 0.96, "Si": 0.0, "Hf": 0.04, "Ge": 0.01, "Ca": 0.0}, "lowest_empty_state_shares": {"O": 0.62, "Si": 0.04, "Hf": 0.06, "Ge": 0.25, "Ca": 0.03}, "threshold_shift_V": -0.354, "largest_force_left_eV_per_angstrom": 0.062, "dopants": {"Ca": {"effective_coordination_number": 4.91, "oxygen_bond_angstrom": 2.367, "share_of_its_oxygens_on_Si": 0.1, "share_of_its_oxygens_on_Hf": 0.7}, "Ge": {"effective_coordination_number": 4.05, "oxygen_bond_angstrom": 1.771, "share_of_its_oxygens_on_Si": 0.14, "share_of_its_oxygens_on_Hf": 0.67}}, "Si_O_Si_bridges": 46, "oxygens_on_one_Si": 4, "O_O_bonds": 0}, "structure_from_the_learned_potentials": {"cell_angstrom": [10.5, 10.5, 29.0], "elements": "O O Si Si Si Si O Si O O O Si O O O O O O O O Si Si Si Si O O O O O O O Si O O O O O O Si O Si O O O Si Si Si Si O O Si Si Si O O O Si O O O O O O Si Si Si O O O O O O Hf O O O Hf O Hf O O Hf Hf O Hf O O O O Hf O Hf Hf O O O O O O O O O O O O O O O O Hf O O Hf Hf O Hf O O O O Hf Hf Hf O Hf Hf Hf Hf O O O O O O Hf O O O O Hf Hf O O Hf O O Ge Ca O Ca Ge Ge O Ge O O O O Ge O O O Ge O O O", "tags": "0100001111100111010100100100001000100110110110111110111110110001001100001121112222212221222111221122212121111112122221121212122112112221121121211111111111111111111111", "positions_angstrom": [[1.488, 1.186, 6.912], [3.719, 1.574, 9.882], [5.208, 3.607, 6.256], [2.001, 6.512, 8.476], [0.108, 1.765, 7.606], [2.524, 10.424, 6.686], [9.582, 1.741, 11.696], [8.443, 1.713, 12.874], [4.67, 5.573, 9.824], [3.226, 1.553, 12.418], [7.224, 2.727, 12.373], [10.142, 4.735, 7.906], [2.964, 9.984, 8.204], [10.167, 8.624, 9.769], [4.554, 9.462, 10.188], [0.424, 9.079, 18.513], [0.076, 7.246, 5.112], [8.32, 8.086, 13.06], [6.92, 10.474, 6.124], [5.887, 8.903, 12.412], [5.449, 0.636, 6.458], [6.545, 5.991, 6.397], [4.444, 5.459, 11.413], [3.738, 6.014, 6.12], [5.057, 3.62, 7.872], [5.771, 4.988, 12.255], [7.717, 6.801, 5.641], [5.443, 2.107, 5.779], [2.614, 6.814, 5.288], [1.752, 9.341, 5.754], [3.565, 4.05, 11.471], [5.653, 4.68, 8.935], [9.348, 0.839, 7.097], [1.266, 7.563, 7.48], [7.902, 9.477, 10.843], [9.539, 5.99, 7.085], [3.376, 6.123, 7.706], [3.258, 9.386, 12.456], [8.905, 5.721, 10.287], [9.103, 8.836, 6.227], [4.466, 8.67, 11.648], [0.058, 1.517, 9.203], [10.342, 3.314, 7.126], [1.237, 0.239, 11.302], [6.91, 4.058, 11.542], [9.23, 7.217, 6.041], [3.069, 2.518, 11.112], [7.462, 9.301, 12.383], [1.993, 7.267, 9.926], [9.103, 4.58, 9.149], [0.407, 1.553, 10.779], [4.172, 0.146, 9.083], [2.315, 0.198, 12.551], [6.51, 3.788, 9.996], [8.118, 7.061, 9.769], [10.338, 6.19, 10.822], [0.581, 7.623, 10.687], [7.96, 9.428, 8.321], [1.476, 2.774, 10.88], [7.798, 0.232, 13.07], [6.523, 4.466, 5.83], [3.907, 4.44, 5.693], [3.986, 0.092, 5.938], [8.53, 8.649, 9.623], [1.427, 7.761, 5.864], [8.323, 10.082, 6.895], [8.223, 5.009, 11.575], [0.095, 8.356, 14.862], [5.176, 6.732, 5.93], [1.083, 5.178, 8.516], [6.45, 5.825, 8.048], [5.37, 0.556, 8.077], [7.406, 1.746, 19.805], [5.721, 2.972, 20.024], [7.595, 4.365, 22.066], [2.623, 2.925, 19.725], [9.351, 4.791, 18.341], [9.366, 5.839, 20.173], [7.596, 8.146, 23.445], [0.6, 6.9, 21.863], [4.095, 4.371, 22.075], [5.846, 5.482, 22.349], [4.093, 8.149, 23.45], [1.992, 9.249, 16.257], [5.846, 0.238, 22.357], [0.595, 4.37, 22.075], [9.345, 1.6, 23.837], [7.288, 0.969, 17.888], [2.344, 1.605, 23.845], [4.095, 2.901, 23.469], [5.846, 1.602, 23.835], [0.563, 7.334, 19.822], [7.561, 7.276, 19.7], [4.313, 10.438, 18.34], [2.346, 9.297, 23.882], [2.345, 4.05, 23.888], [7.952, 8.98, 18.21], [2.394, 0.398, 20.246], [9.342, 4.045, 23.887], [0.598, 9.624, 22.065], [4.088, 1.652, 21.882], [7.61, 5.939, 18.152], [2.344, 6.855, 23.828], [7.025, 2.964, 16.052], [7.594, 1.648, 21.88], [9.821, 0.302, 15.693], [2.382, 4.578, 16.644], [6.003, 5.799, 20.222], [9.804, 1.065, 18.132], [6.006, 4.46, 18.624], [3.527, 7.539, 17.607], [4.083, 6.9, 21.864], [0.855, 1.661, 19.514], [0.597, 8.147, 23.45], [5.847, 9.293, 23.877], [2.345, 0.243, 22.362], [7.595, 9.62, 22.058], [4.802, 2.772, 17.74], [9.283, 8.374, 20.15], [4.094, 9.624, 22.065], [6.081, 9.795, 17.607], [0.595, 2.9, 23.469], [4.172, 1.59, 19.643], [9.346, 6.85, 23.817], [2.435, 9.692, 18.188], [9.345, 5.481, 22.349], [2.345, 5.487, 22.354], [4.091, 7.024, 19.707], [5.906, 0.447, 20.23], [5.848, 4.047, 23.888], [8.926, 2.32, 14.277], [2.454, 8.258, 19.761], [5.844, 6.853, 23.815], [0.597, 1.652, 21.882], [7.595, 2.898, 23.465], [2.136, 5.819, 20.241], [0.552, 6.112, 18.1], [9.344, 9.291, 23.875], [10.008, 5.961, 14.152], [8.8, 1.845, 16.46], [9.347, 0.237, 22.358], [5.727, 8.148, 19.198], [7.594, 6.894, 21.861], [2.127, 4.542, 18.693], [4.42, 3.17, 15.04], [0.631, 8.091, 12.24], [0.736, 9.959, 15.257], [1.396, 6.801, 15.988], [1.864, 1.068, 17.918], [8.431, 4.474, 14.661], [5.46, 2.188, 16.178], [9.943, 7.531, 13.461], [5.375, 5.381, 16.631], [3.905, 4.624, 15.812], [5.871, 8.3, 16.205], [7.91, 3.475, 18.903], [4.146, 7.033, 11.774], [3.675, 6.301, 15.077], [9.359, 9.834, 18.885], [4.077, 5.203, 18.804], [9.492, 3.745, 16.594], [0.302, 3.563, 19.084], [4.699, 7.089, 16.37], [9.22, 0.53, 20.28], [5.544, 0.488, 15.973], [1.508, 0.275, 13.933]]}, "structure_after_r2SCAN": {"cell_angstrom": [10.5, 10.5, 29.0], "elements": "O O Si Si Si Si O Si O O O Si O O O O O O O O Si Si Si Si O O O O O O O Si O O O O O O Si O Si O O O Si Si Si Si O O Si Si Si O O O Si O O O O O O Si Si Si O O O O O O Hf O O O Hf O Hf O O Hf Hf O Hf O O O O Hf O Hf Hf O O O O O O O O O O O O O O O O Hf O O Hf Hf O Hf O O O O Hf Hf Hf O Hf Hf Hf Hf O O O O O O Hf O O O O Hf Hf O O Hf O O Ge Ca O Ca Ge Ge O Ge O O O O Ge O O O Ge O O O", "tags": "0100001111100111010100100100001000100110110110111110111110110001001100001121112222212221222111221122212121111112122221121212122112112221121121211111111111111111111111", "positions_angstrom": [[1.488, 1.186, 6.912], [3.727, 1.598, 9.837], [5.208, 3.607, 6.256], [2.001, 6.512, 8.476], [0.108, 1.765, 7.606], [2.524, 10.424, 6.686], [9.629, 1.722, 11.644], [8.513, 1.756, 12.838], [4.687, 5.595, 9.815], [3.324, 1.581, 12.368], [7.273, 2.738, 12.332], [10.142, 4.735, 7.906], [2.964, 9.984, 8.204], [10.18, 8.637, 9.712], [4.562, 9.484, 10.197], [0.704, 9.459, 18.418], [0.076, 7.246, 5.112], [8.392, 8.158, 13.075], [6.92, 10.474, 6.124], [5.942, 8.935, 12.404], [5.449, 0.636, 6.458], [6.545, 5.991, 6.397], [4.466, 5.489, 11.404], [3.738, 6.014, 6.12], [5.057, 3.62, 7.872], [5.796, 5.014, 12.233], [7.717, 6.801, 5.641], [5.443, 2.107, 5.779], [2.614, 6.814, 5.288], [1.752, 9.341, 5.754], [3.586, 4.086, 11.447], [5.653, 4.68, 8.935], [9.348, 0.839, 7.097], [1.266, 7.563, 7.48], [7.949, 9.513, 10.848], [9.539, 5.99, 7.085], [3.376, 6.123, 7.706], [3.312, 9.418, 12.492], [8.931, 5.757, 10.302], [9.103, 8.836, 6.227], [4.508, 8.701, 11.663], [0.087, 1.536, 9.192], [10.342, 3.314, 7.126], [1.344, 0.264, 11.225], [6.932, 4.078, 11.536], [9.23, 7.217, 6.041], [3.11, 2.55, 11.082], [7.514, 9.355, 12.395], [2.01, 7.28, 9.914], [9.124, 4.608, 9.168], [0.468, 1.565, 10.757], [4.172, 0.146, 9.083], [2.389, 0.247, 12.508], [6.533, 3.811, 9.99], [8.123, 7.084, 9.785], [10.354, 6.246, 10.834], [0.605, 7.674, 10.66], [7.96, 9.428, 8.321], [1.511, 2.803, 10.883], [7.854, 0.288, 13.072], [6.523, 4.466, 5.83], [3.907, 4.44, 5.693], [3.986, 0.092, 5.938], [8.543, 8.67, 9.626], [1.427, 7.761, 5.864], [8.323, 10.082, 6.895], [8.247, 5.036, 11.586], [0.195, 8.54, 14.84], [5.176, 6.732, 5.93], [1.083, 5.178, 8.516], [6.45, 5.825, 8.048], [5.37, 0.556, 8.077], [7.692, 2.094, 19.664], [6.008, 3.325, 19.87], [7.884, 4.752, 21.922], [2.898, 3.264, 19.548], [9.632, 5.127, 18.169], [9.649, 6.19, 20.01], [7.885, 8.533, 23.301], [0.89, 7.287, 21.72], [4.385, 4.758, 21.932], [6.135, 5.869, 22.205], [4.383, 8.536, 23.307], [2.164, 9.509, 16.135], [6.135, 0.625, 22.214], [0.885, 4.757, 21.931], [9.634, 1.987, 23.694], [7.505, 1.316, 17.744], [2.634, 1.992, 23.701], [4.384, 3.288, 23.325], [6.135, 1.989, 23.691], [0.839, 7.686, 19.679], [7.853, 7.62, 19.55], [4.584, 10.784, 18.191], [2.635, 9.684, 23.738], [2.634, 4.437, 23.744], [8.225, 9.341, 18.082], [2.685, 0.763, 20.09], [9.631, 4.433, 23.743], [0.887, 10.011, 21.921], [4.377, 2.039, 21.738], [7.895, 6.28, 17.998], [2.633, 7.242, 23.685], [7.247, 3.285, 15.9], [7.883, 2.035, 21.736], [9.909, 0.476, 15.682], [2.673, 4.932, 16.508], [6.297, 6.164, 20.075], [10.033, 1.431, 18.016], [6.288, 4.807, 18.488], [3.841, 7.892, 17.44], [4.373, 7.287, 21.721], [1.131, 2.016, 19.363], [0.886, 8.534, 23.306], [6.137, 9.68, 23.733], [2.635, 0.63, 22.219], [7.885, 10.007, 21.915], [5.053, 3.115, 17.593], [9.559, 8.724, 20.019], [4.383, 10.012, 21.921], [6.344, 10.117, 17.46], [0.884, 3.288, 23.326], [4.455, 1.939, 19.491], [9.636, 7.237, 23.673], [2.709, 10.03, 18.035], [9.635, 5.868, 22.205], [2.634, 5.874, 22.21], [4.375, 7.378, 19.557], [6.19, 0.808, 20.09], [6.138, 4.434, 23.744], [9.074, 2.441, 14.169], [2.738, 8.604, 19.598], [6.133, 7.24, 23.672], [0.886, 2.039, 21.739], [7.884, 3.286, 23.322], [2.416, 6.18, 20.094], [0.835, 6.453, 17.945], [9.633, 9.678, 23.731], [10.228, 6.118, 14.076], [8.996, 2.14, 16.362], [9.636, 0.624, 22.214], [6.009, 8.502, 19.046], [7.883, 7.281, 21.717], [2.405, 4.895, 18.557], [4.66, 3.485, 14.885], [0.678, 8.22, 12.177], [0.82, 10.153, 15.218], [1.695, 7.072, 15.851], [2.097, 1.389, 17.756], [8.651, 4.649, 14.494], [5.684, 2.501, 16.034], [10.051, 7.693, 13.455], [5.662, 5.702, 16.489], [4.194, 4.951, 15.672], [6.197, 8.614, 16.049], [8.198, 3.817, 18.759], [4.178, 7.065, 11.765], [3.979, 6.622, 14.922], [9.629, 10.19, 18.763], [4.36, 5.557, 18.672], [9.727, 4.031, 16.437], [0.581, 3.913, 18.927], [5.009, 7.417, 16.21], [9.505, 0.882, 20.154], [5.78, 0.802, 15.817], [1.511, 0.429, 13.828]]}, "run_times": ["melt and quench of 2 cells with the learned potential PET-MAD, 64 runs (166 atoms): 2,285 to 4,811 s each on 4 vCPUs (AMD EPYC, Intel Xeon).", "r²SCAN relaxation, 128 runs (166 atoms): 95 to 694 s each on 16 vCPUs (AMD EPYC, Intel Xeon).", "HSE06 single point, 4 runs (166 atoms): 393 to 558 s each on 16 vCPUs (AMD EPYC)."]}